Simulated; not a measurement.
{"formula": "Y4Te3Se4", "space_group": "C2/m", "property": "Seebeck coefficient against doping and temperature", "of": {"carriers": "holes"}, "method": {"name": "Boltzmann equation at a constant relaxation time, on HSE06's bands with spin–orbit coupling, as our own script fitted them to its levels and r²SCAN's", "program": "The DFT code and BoltzTraP2 26.3.1", "known_error": "In our only tests with gaps over 1 eV in r²SCAN, on three oxides and TiCoSb, whose gaps reach 2.2 eV, it fell short of all 14 measured coefficients, typically by a third."}, "notes": ["BoltzTraP2 interpolated the bands from 543 k-points that symmetry leaves distinct, and misses further points near the edges by about 1 meV.", "Each mass is that of one parabolic band with as many holes and the same conductivity or Seebeck coefficient.", "The values without an axis are for grains of all orientations side by side. In so low a symmetry the axes are the conductivity's principal ones, which are found anew at each doping and temperature.", "While one sign of carrier conducts, the coefficient depends on how the relaxation time changes with energy, and not on its length. The second set of values has scattering in proportion to the density of states, which in doped crystals missed measurements by more, nearly always falling short, and sometimes had the wrong sign.", "The highest power factor is sought among the dopings of 10¹⁷ to 10²¹ per cm³ that give the coefficient the carriers' own sign, and leave the Fermi level within 0.5 eV of the gap.", "Doping only moves the Fermi level in the static crystal's bands, which is crude at 10²¹ per cm³. Phonon drag and polarons are left out, and whether the crystal can be so doped or so heated isn't calculated.", "The remaining notes are on the crystal's structure and ground state.", "The gap in r²SCAN+rVV10 is typically 20 to 30% too narrow, by our tests."], "structure": {"cell": {"a": 6.974, "b": 13.938, "c": 6.957, "beta": 105.62}, "sites": [["Y", "8j", 0.2404, 0.3425, 0.744], ["Te", "2a", 0, 0, 0], ["Te", "4i", 0.376, 0, 0.6265], ["Se", "4g", 0, 0.2899, 0], ["Se", "4h", 0, 0.2047, 0.5]], "relaxed_in": "r²SCAN+rVV10", "starting_structure": "a calculated one, made by putting other elements into a structure from the Materials Project or the Crystallography Open Database and relaxing it with the learned potential PET-OMat"}, "values": {"net_doping_per_cm3": [1e+18, 1e+19, 1e+20, 1e+21], "seebeck_coefficient_microvolt_per_K": {"300 K": [582, 386, 207, 79], "600 K": [692, 494, 299, 117], "900 K": [735, 537, 339, 145]}, "seebeck_coefficient_with_scattering_by_density_of_states_microvolt_per_K": {"300 K": [485, 290, 113, 4], "600 K": [603, 405, 212, 51], "900 K": [667, 469, 273, 94]}, "seebeck_coefficient_by_axis_microvolt_per_K": {"best conducting": {"300 K": [569, 372, 191, 61], "600 K": [675, 477, 282, 104], "900 K": [720, 522, 324, 132]}, "second": {"300 K": [592, 396, 218, 94], "600 K": [704, 506, 311, 127], "900 K": [743, 544, 346, 150]}, "third": {"300 K": [622, 426, 252, 97], "600 K": [722, 523, 327, 131], "900 K": [758, 560, 362, 164]}}, "conductivity_over_relaxation_time_1e18_per_ohm_m_s": {"300 K": [0.034, 0.34, 3.1, 20], "600 K": [0.021, 0.21, 2.0, 15], "900 K": [0.015, 0.14, 1.4, 11]}, "conductivity_over_relaxation_time_by_axis_1e18_per_ohm_m_s": {"best conducting": {"300 K": [0.061, 0.61, 5.5, 29], "600 K": [0.033, 0.33, 3.1, 21], "900 K": [0.021, 0.21, 2.1, 16]}, "second": {"300 K": [0.027, 0.27, 2.6, 19], "600 K": [0.019, 0.19, 1.8, 14], "900 K": [0.013, 0.13, 1.3, 11]}, "third": {"300 K": [0.013, 0.13, 1.3, 13], "600 K": [0.011, 0.11, 1.1, 9.6], "900 K": [0.0088, 0.088, 0.87, 7.5]}}, "fermi_level_below_the_valence_band_top_eV": {"300 K": [-0.1, -0.04, 0.03, 0.12], "600 K": [-0.29, -0.17, -0.05, 0.1], "900 K": [-0.5, -0.32, -0.14, 0.06]}, "conductivity_mass_in_electron_masses": {"300 K": [0.83, 0.84, 0.9, 1.4], "600 K": [1.3, 1.3, 1.4, 1.9], "900 K": [1.9, 1.9, 2.0, 2.5]}, "seebeck_mass_in_electron_masses": {"300 K": [2.0, 2.0, 2.2, 2.8], "600 K": [2.3, 2.3, 2.3, 2.2], "900 K": [2.2, 2.2, 2.1, 1.9]}, "highest_power_factor_over_relaxation_time_1e10_W_per_m_K2_s": {"300 K": 16, "600 K": 25, "900 K": 26}, "doping_at_that_power_factor_per_cm3": {"300 K": 4e+20, "600 K": 4e+20, "900 K": 6e+20}, "seebeck_coefficient_at_that_power_factor_microvolt_per_K": {"300 K": 128, "600 K": 182, "900 K": 193}, "gap_of_these_bands_eV": 1.97}, "ground_state": {"method": "r²SCAN+rVV10", "program": "dft", "energy_above_hull_meV_per_atom": 11, "magnetic_order": "none"}, "notes_on_the_results": {"notes": ["The bands are r²SCAN's, corrected by a fit to HSE06's own levels at 36 k-points. Near the edges the fit misses a point that is left out of it by about 4 meV, on average.", "The bands have a gap of 1.97 eV, against a gap of 1.53 eV in r²SCAN with spin–orbit coupling.", "Within 0.3 eV of their top, the valence bands have maxima at a point near k = (0.33, 0, −0.38) (2 valleys), at Γ (one valley, 0.04 eV lower), at the zone-boundary point k = (0.5, 0.5, 0) (2 valleys, 0.07 eV lower), at a point near k = (0, 0.43, 0.5) (2 valleys, 0.10 eV lower) and further off at other points. Here k is in the reciprocal axes of the conventional cell. Valleys with a barrier of under 15 meV between them count as one."]}, "run_times": {"this_property": ["r²SCAN single point, 2 runs (11 atoms): 11 s (36 k-points) and 25 s (135 k-points) on 4 vCPUs (AMD EPYC).", "r²SCAN single point with band energies, 2 runs (11 atoms, 36 k-points): 9 s (bands at 76 k-points) and 10 s (bands at 81 k-points) on 16 vCPUs (AMD EPYC).", "r²SCAN single point with band energies (11 atoms, 36 k-points, bands at 50 k-points): 25 s on 4 vCPUs (AMD EPYC).", "r²SCAN+SOC single point with band energies, 10 runs (11 atoms, 36 k-points): from 9 s (bands at 7 k-points) to 71 s (bands at 91 k-points) on 16 vCPUs, summing to 5.7 min.", "Gaussian-process model of a hybrid's correction to the bands, 3 runs: 2 to 3 s each on 4 vCPUs (AMD EPYC), summing to 8 s.", "HSE06+SOC single point with band energies, 2 runs (11 atoms, 12 k-points, light settings): 82 s (bands at 12 k-points) and 1.7 min (bands at 18 k-points) on 16 vCPUs (AMD EPYC).", "BoltzTraP2, band interpolation and Boltzmann transport (11 atoms, 9 bands, 543 irreducible k-points): 5 s on 4 vCPUs (AMD EPYC).", "BoltzTraP2, band interpolation and search for valleys (11 atoms, 9 bands, 543 irreducible k-points): 4 s on 4 vCPUs (AMD EPYC).", "Together these used 2.5 vCPU-hours."]}}